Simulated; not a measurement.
{"formula": "ScAl2", "space_group": "Fd-3m", "property": "relaxed structure and ground state", "method": {"name": "vdW-DF2", "program": "VASP 6.6.1", "in_general": "The crystal is relaxed with density functional theory in VASP, a plane-wave PAW code, using vdW-DF2, a nonlocal van der Waals functional, with spin. DFT starts from a learned potential's guess (PET-MAD or PET-OMat) where that lies near the starting structure, and from the starting structure too where the guess goes far. A few collinear magnetic orders are tried wherever a moment survives, and the relaxation keeps the starting symmetry unless such an order lowers it. All this is at 0 K, for perfectly ordered crystals, without zero-point energy, spin–orbit coupling or a Hubbard U. VASP gives the energies, forces and stresses, and our own optimiser moves the atoms and the cell, with the stress corrected for the finite cutoff."}, "values": {"volume_Å3_per_atom": 18.49, "density_g_per_cm3": 2.96, "formation_energy_eV_per_atom": -0.48, "band_gap_eV": 0.0, "magnetic_order": "none"}, "structure": {"origin_choice": 2, "cell": {"a": 7.628}, "sites": [["Sc", "8a", 0.125, 0.125, 0.125], ["Al", "16d", 0.5, 0.5, 0.5]], "relaxed_in": "vdW-DF2", "starting_structure": "a calculated one from the Materials Project", "before_relaxation": {"space_group": "Fd-3m", "origin_choice": 2, "cell": {"a": 7.555}, "sites": [["Sc", "8a", 0.125, 0.125, 0.125], ["Al", "16d", 0.5, 0.5, 0.5]]}}, "notes_on_the_results": {"notes": ["Relaxed ScAl₂: space group Fd-3m, 6 atoms in the primitive cell, 18.49 Å³ per atom, 2.96 g/cm³", "Neighbours: Sc has 12 Al at 3.16 Å and 4 Sc at 3.30 Å. Al has 6 Al at 2.70 Å and 6 Sc at 3.16 Å [icosahedron].", "Formation energy: −0.480 eV per atom, from hcp Sc (space group P6_3/mmc) and fcc Al (space group Fm-3m).", "Magnetism: no moments. No lower state came from starting with parallel spins.", "Band gap (vdW-DF2): none, so it is a metal. The density of states at the Fermi level, averaged over about 0.1 eV, is 0.64 per eV per atom."]}, "run_times": {"this_calculation": ["VASP, vdW-DF2 single point, 4 runs (6 atoms): from 17 s (6×6×6 k-mesh, light settings) to 49 s (432 k-points) on 16 vCPUs, summing to 2.3 min.", "The learned potential PET-OMat, finite-difference Hessian to precondition DFT's relaxation (6 atoms): 9 s on 4 vCPUs (AMD EPYC).", "VASP, vdW-DF2 relaxation (6 atoms, 6×6×6 k-mesh, 4 steps): 57 s on 16 vCPUs (AMD EPYC).", "VASP, vdW-DF2 single point with band energies (6 atoms, 432 k-points, bands at 45 k-points): 39 s on 16 vCPUs (Intel Xeon).", "Together these used 62 vCPU-minutes."]}}